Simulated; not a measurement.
{"formula": "Sc3CoRuGa4", "space_group": "P-6", "property": "magnetic moments under pressure", "method": {"name": "r²SCAN, from cells of slightly less and more volume with the shape and atoms relaxed, at 0 K", "program": "dft", "known_error": "In our tests of r²SCAN on three strongly magnetic metals, the net moment's fall with pressure was within 12% of the measured one in two of them, but three times too small in YFe₂, and in 29 crystals whose d ln m/d ln V was 1 or more, another meta-GGA found no magnetic order in half, and typically differed by a factor of two in the rest."}, "notes": ["The remaining notes are on the crystal's structure and ground state.", "r²SCAN puts the magnetic metals Cr, Fe and Co too low in energy beside many of their compounds, so one that has been made can seem unstable, most of all where that element is among its competing phases.", "r²SCAN can give a metal moments that are too large, or that the real one lacks, and can choose the wrong order."], "caution": "The crystal's structure or ground state is in some doubt; see the notes after the results.", "values": {"log_moment_slope_with_log_volume": 2.72, "hydrostatic_bulk_modulus_GPa": 112}, "structure": {"cell": {"a": 7.248, "c": 3.237}, "sites": [["Sc", "3j", 0.3059, 0.0415, 0], ["Co", "1b", 0, 0, 0.5], ["Ru", "1c", "1/3", "2/3", 0], ["Ga", "1f", "2/3", "1/3", 0.5], ["Ga", "3k", 0.0552, 0.6683, 0.5]], "relaxed_in": "r²SCAN", "starting_structure": "a calculated one, made by putting other elements into a structure from the Materials Project or the Crystallography Open Database and relaxing it with the learned potential PET-OMat"}, "ground_state": {"method": "r²SCAN", "program": "dft", "energy_above_hull_meV_per_atom": 27, "magnetic_order": "antiferromagnetic", "kind_of_order_is_decided_in_this_method": false}, "notes_on_the_results": {"notes": ["With 2% less and more volume (steps of 0.02 in ln V), and the shape and atoms relaxed, in the same magnetic order, the pressure changes by +2.35 and −2.15 GPa, which is a bulk modulus of 112 GPa. Each 1% of volume changes a by 0.27% and c by 0.45%.", "The integral of the spin density's size, which is 0.18 μB per atom, changes by −5.41% when squeezed and by +5.48% when stretched, so d ln m/d ln V is 2.72.", "The remaining notes are on the crystal's structure and ground state.", "The magnetic order is undecided, since the lowest states are too close to rank with confidence."]}, "run_times": {"this_property": ["r²SCAN relaxation in a fixed cell, 9 runs (18 atoms, 300 k-points, spin-polarised): from 42 s (2 steps) to 4.6 min (4 steps) on 16 vCPUs, summing to 18 min."]}}